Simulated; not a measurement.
{"formula": "Bi4Ge3O12", "space_group": "I-43d", "property": "an insulator's quasiparticle gap, as photoemission measures it", "method": {"name": "a repeat of G₀W₀, starting from the crystal as relaxed in r²SCAN", "program": "VASP 6.6.1", "settings": {"start": "r²SCAN"}, "as_run": ["G₀W₀ was repeated only on a coarser k-mesh and with the smaller bases, with no estimate of the repeat's own error. The corrections for finer meshes and for the largest basis are our DFT code's in both results, and are unchecked."], "by_quantity": ["band gap, least direct gap: G₀W₀ from r²SCAN"], "the_first_calculation_in_general": "One step of many-body perturbation theory corrects a starting functional's band edges for screened exchange and correlation. Excitons, phonons and spin–orbit coupling, which usually lower absorption edges, are left out. Started from r²SCAN it averaged 0.1 eV above 24 simple solids' measured gaps, and started from HSE06 0.3, scattering by 0.2. From r²SCAN, shallow filled d levels left gaps too narrow, by 1.4 eV in CuCl and 0.5 in ZnO, probably partly because our basis is incomplete. Our DFT code calculates the quasiparticle levels. Our own scripts extrapolate them in plane waves and k-points, interpolate the corrections onto the crystal's denser bands, and for heavy atoms may estimate spin–orbit coupling from its effect in r²SCAN."}, "notes": ["VASP repeated G₀W₀ from r²SCAN on the ground state's structure, with its own PAW files, on 1 k-point. A band edge lies off that mesh, so the two codes are taken to differ there as they do on it. VASP also repeated the runs that extrapolate the basis, up to a cutoff of 165 eV in the screening, on a coarse mesh. The corrections for finer meshes and higher cutoffs are our DFT code's."], "caution": "Some of these results are doubtful; see the notes after them.", "structure": {"cell": {"a": 10.543}, "sites": [["Bi", "16c", 0.0865, 0.0865, 0.0865], ["Ge", "12a", 0.375, 0, 0.25], ["O", "48e", 0.0383, 0.1238, 0.6804]], "relaxed_in": "r²SCAN", "starting_structure": "a measured one from the Crystallography Open Database"}, "values": {"band_gap_by_G₀W₀_from_r²SCAN_in_eV": 5.63, "least_direct_gap_by_G₀W₀_from_r²SCAN_in_eV": 5.66, "excess_of_the_least_direct_gap_over_the_band_gap_by_G₀W₀_from_r²SCAN_in_eV": 0.04}, "notes_on_the_results": {"notes": ["Band gap by G₀W₀: 5.63 eV with VASP's runs in place of those of our DFT code, against 5.63 from our DFT code alone. The least direct gap is 5.66 eV, against 5.67.", "G₀W₀ was repeated only on a coarser k-mesh and with the smaller bases, with no estimate of the repeat's own error. The corrections for finer meshes and for the largest basis are our DFT code's in both results, and are unchecked."]}, "run_times": {"this_calculation": ["VASP, G₀W₀@r²SCAN quasiparticle energies with their ground state, 3 runs (38 atoms, 1 k-point): from 9.3 min (1,680 bands, 105 eV screening cutoff) to 30 min (3,060 bands, 165 eV screening cutoff) on 60 vCPUs (AMD EPYC), summing to 53 min."]}}